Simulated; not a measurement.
{"formula": "Li3Pb2Cl7", "space_group": "Cmc2_1", "property": "Bader charges", "method": {"name": "r²SCAN+rVV10, with Bader's analysis of the density", "program": "our DFT code", "known_error": "In our tests on over 100 crystals, our DFT code's and VASP's mean charges of an element differed by 0.01 e in the median, and by about 0.3 e at most, in perchlorates, where our DFT code's match a calculation with all the electrons."}, "notes": ["Sites are numbered by element in the order of the structure's list, and are given only where an element's atoms differ by 0.05 e or more.", "A Bader charge is not an oxidation state: in a salt it's usually smaller, and in an alloy it also counts how the atoms share the space.", "Our own script averages the atoms' charges, and gives any maximum of the density on a bond between two like atoms of a non-metal or metalloid to those atoms.", "The values leave out spin–orbit coupling.", "The remaining notes are on the crystal's structure and ground state.", "Without spin–orbit coupling, the gap in r²SCAN+rVV10 of a halide of Tl or Pb is typically about 10% too narrow.", "With spin–orbit coupling a gap in r²SCAN+rVV10 is usually too narrow, so it needn't be nearer the real one than the gap without."], "caution": "The crystal's structure or ground state is in some doubt; see the notes after the results.", "structure": {"cell": {"a": 24.226, "b": 6.877, "c": 6.936}, "sites": [["Li", "4a", 0, 0.2332, 0], ["Li", "8b", 0.2126, 0.3124, 0.0057], ["Pb", "8b", 0.1003, 0.2149, 0.4603], ["Cl", "4a", 0, 0.0482, 0.715], ["Cl", "8b", 0.0769, 0.4044, 0.0984], ["Cl", "8b", 0.1574, 0.1105, 0.7942], ["Cl", "8b", 0.2056, 0.3661, 0.3675]], "relaxed_in": "r²SCAN+rVV10", "starting_structure": "a calculated one from the Alexandria database"}, "values": {"mean_charges_e": {"Li": 0.91, "Pb": 1.34, "Cl": -0.77}, "charges_of_unlike_sites_e": {"Cl1": -0.82, "Cl2": -0.75, "Cl3": -0.73, "Cl4": -0.81}, "mean_basin_volumes_Å3": {"Li": 3.9, "Pb": 24.1, "Cl": 32.7}}, "ground_state": {"method": "r²SCAN+rVV10", "program": "our DFT code", "energy_above_hull_meV_per_atom": 69, "magnetic_order": "none"}, "notes_on_the_results": {"notes": ["The remaining notes are on the crystal's structure and ground state.", "The crystal's relaxation moved far from the starting structure."]}, "run_times": {"this_property": ["Our DFT code, r²SCAN+rVV10 single point with Bader charges (24 atoms, 72 k-points): 29 s on 16 vCPUs (Intel Xeon)."]}}